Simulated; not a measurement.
{"molecule": "TiF3Cl", "what": "How chlorotrifluorotitanium ionises, takes up an electron and breaks into ions, in the gas", "formula": "ClF3Ti", "about": "Each species is calculated as one molecule in vacuum, in its lowest form found. Molecules are chosen to fill series, and some have never been made.", "series": ["The ions of MF3Cl, in the gas", "The ions of TiClX3, in the gas", "The ions of TiF3X, in the gas", "The ions of TiFₙCl, in the gas", "The ions of TiF₄₋ₙClₙ, in the gas", "Ions by the loss of F from MF3Cl, in the gas", "Ions by the loss of X from TiClX3, in the gas", "Ions by the loss of F from TiF3X, in the gas", "Ions by the loss of F from TiFₙCl, in the gas", "Ions by the loss of F from TiF₄₋ₙClₙ, in the gas", "Ions by the loss of Cl from MF3Cl, in the gas", "Ions by the loss of Cl from TiClX3, in the gas", "Ions by the loss of X from TiF3X, in the gas", "Ions by the loss of Cl from TiFₙCl, in the gas", "Ions by the loss of Cl from TiF₄₋ₙClₙ, in the gas"], "method": {"program": "PySCF 2.15.1, with density fitting. Our own code converges most of its orbitals, by direct minimisation, moves the atoms, and does some of its sums in a faster order.", "structures": "Relaxed in ωB97X-D3(BJ) and def2-TZVP (def2-SVP on C and H past 12 atoms), with core potentials beyond Kr, and with diffuse s and p functions for an anion. Differences of its forces gave the harmonic vibrations. Hirshfeld's charges and spins rest on spherical, spin-restricted Hartree–Fock atoms in their ground configurations, with fractional fillings.", "search": "A neutral's shapes, conformers and spins were searched with the learned potential OrbMol-v2, and then with DFT. Each ion was relaxed in its likely spins, first in def2-SVP, from the neutral's structure, from forms that the potential proposed and, with up to 8 atoms, from stretched and bent ones. It's the lowest form that any start reached, even if its bonds changed. Other isomers weren't searched for, and may lie lower.", "energies": "Differences of single points on those structures, with all electrons and scalar relativity (X2C), in x2c-TZVPPall with diffuse s, p and d functions (on H, x2c-TZVPall with a diffuse s). Each electronic state is the lowest found in ωB97X-D3(BJ), and the other methods start from it. Open shells are unrestricted, and so is a singlet where that was found to lower it. The main method is ωB97M-V, whose VV10 term is added after convergence, and B2GP-PLYP is a double hybrid. Each species has the spin that is lowest in ωB97M-V, unless all three other functionals put another lower. PBE0, and r²SCAN more so, tend to spread a hole or an extra electron too widely, which makes such ions too stable. An anion counts only if it holds its electron, in ωB97M-V and at its own structure, since the energy of one that doesn't depends on the basis.", "CCSD(T)": "On BHandHLYP's determinant of the same state, in x2c-QZVPPall with diffuse s to f functions (on H, x2c-TZVPPall with diffuse s and p). The empty orbitals are cut to the natural ones with fillings over about 10⁻⁴, and MP2 adds the rest. The valence is correlated, with the outer core of groups 1 to 12 and the filled d shell of groups 13 and 14. It isn't extrapolated to a complete basis.", "shared_terms": "Every method's value includes the same spin–orbit shift, from two-component X2C with Boettger's screening, in a split-valence basis, with 30% exact and 70% non-collinear Slater exchange, whose spin part is scaled where a transition metal's spin would otherwise change. In tests that scaling itself lowered a state by up to 0.14 eV (2% of an ionisation energy), and which states had it isn't recorded. The shift can also miss much of a degenerate level's lowering, which matters most in small radicals of heavy metals. Adiabatic values and thresholds are for 0 K, with the same unscaled zero-point energies. Vertical ones have none. An affinity is positive where the anion lies below the neutral.", "neutrals_whose_search_was_refined_in_PBE0-D3(BJ)_in_dft": ["TiF3Cl", "TiF2Cl", "TiF3"]}, "checks_against_measurements": ["On 24 measured vertical ionisation energies of transition metals' compounds (d⁰ and d¹⁰ halides and oxides, metallocenes and two carbonyls), ωB97M-V is off by a mean of 0.22 eV (2.3%), which passes the limit of 5% that was set beforehand, as do its trends. Its mean signed error is -0.7%, and its largest is 0.64 eV. Its differences between related molecules are 32% off, and 27 of the 30 that are clearly not zero have the right sign. The other methods' mean errors are PBE0-D3(BJ) 3.5% on 24, r²SCAN-D4 4.2% on 24, B2GP-PLYP-D3(BJ) 4.2% on 24, CCSD(T) 1.6% on 16.", "On 23 measured adiabatic ionisation energies of transition metals' compounds (small oxides, carbonyls, Cp compounds and three monofluorides), ωB97M-V is off by a mean of 0.22 eV (2.9%), which passes the limit of 5% that was set beforehand, as do its trends. It had no case like this one, so this counts as unchecked.", "On 36 measured adiabatic electron affinities of transition metals' compounds (mostly oxides and carbonyls, with only two halides), ωB97M-V is off by a mean of 0.20 eV (9.8%), which passes the limit of 12% that was set beforehand, as do its trends. It had no case like this one, so this counts as unchecked.", "On 14 measured vertical detachment energies (two thirds of them of metal halides' closed-shell anions), ωB97M-V is off by a mean of 0.13 eV (2.7%), but that is too few to judge. It gave no value for 1 more. Its mean signed error is -2.0%, and its largest is 0.22 eV. Its differences between related molecules are 17% off, and 5 of the 5 that are clearly not zero have the right sign. The other methods' mean errors are PBE0-D3(BJ) 11.1% on 14, r²SCAN-D4 15.0% on 14, B2GP-PLYP-D3(BJ) 5.4% on 14, CCSD(T) 1.2% on 14.", "On 16 measured thresholds of dissociative ionisation (of halomethanes, three hydrides and three carbonyls), ωB97M-V is off by a mean of 0.25 eV (2.1%), which passes the limit of 3% that was set beforehand, as do its trends. It had no case like this one, so this counts as unchecked.", "Vertical affinities and the other thresholds have no check of their own."], "check_of_the_search": "120 of these molecules, of up to 25 atoms, were drawn at random and calculated again from other starts, with twice the search. Of 63 main-group ones, 59 kept their ionisation energies and adiabatic affinity within 0.05 eV (about 0.5% of an ionisation energy), and in 1 a value changed by over 0.2 eV or only one search found the ion. Of 57 with a transition metal, 54 kept their ionisation energies and adiabatic affinity within 0.05 eV (about 0.5% of an ionisation energy), and in none a value changed by over 0.2 eV or only one search found the ion.", "check_in_a_second_code": "Psi4 1.11 repeated ωB97M-V's single points for 56 small molecules drawn at random, from its own first guess and with no search for the electronic state. Of 99 adiabatic ionisation energies and affinities, 88 agree within 0.02 eV (about 0.2% of an ionisation energy, or 1% of an affinity), and 9 differ by over 0.1 eV. In 8 of those Psi4's total energies are the higher, as they would be if it stopped in a higher state. The median difference is 0.3 meV. ", "doubts": ["Some of these results are doubtful; see the notes after them."], "ionisation": {"vertical_ionisation_energy": {"eV": {"ωB97M-V": 12.71, "PBE0-D3(BJ)": 12.66, "r²SCAN-D4": 12.56, "B2GP-PLYP-D3(BJ)": 12.66, "CCSD(T)": 12.71}, "agreement": "They agree on its sign, and span 0.15 eV (1% of ωB97M-V's).", "of_which_eV": {"spin–orbit": -0.04}}, "adiabatic_ionisation_energy": {"eV": {"ωB97M-V": 12.06, "PBE0-D3(BJ)": 12.04, "r²SCAN-D4": 12.06, "B2GP-PLYP-D3(BJ)": 12.04, "CCSD(T)": 12.1}, "agreement": "They agree on its sign, and span 0.06 eV (0% of ωB97M-V's).", "of_which_eV": {"zero-point": -0.02, "spin–orbit": -0.04}}, "the_ion's_relaxation_from_the_neutral's_structure_in_ωB97M-V_eV": -0.64, "the_orbital_that_is_emptied_in_ωB97M-V": {"percent_on": {"Cl 3p": 90, "F 2p": 5, "Ti 3d": 5}, "rms_radius_Å": 1.3, "without_that_electron_it_is_a": "doublet"}}, "attachment": {"vertical_electron_affinity": {"eV": {"ωB97M-V": 1.32, "PBE0-D3(BJ)": 1.2, "r²SCAN-D4": 0.74, "B2GP-PLYP-D3(BJ)": 1.15, "CCSD(T)": 1.2}, "agreement": "They agree on its sign, and span 0.58 eV (44% of ωB97M-V's).", "of_which_eV": {"spin–orbit": 0.0}}, "adiabatic_electron_affinity": {"eV": {"ωB97M-V": 2.22, "PBE0-D3(BJ)": 2.0, "r²SCAN-D4": 1.58, "B2GP-PLYP-D3(BJ)": 2.03, "CCSD(T)": 2.05}, "agreement": "They agree on its sign, and span 0.64 eV (29% of ωB97M-V's).", "of_which_eV": {"zero-point": 0.06, "spin–orbit": 0.0}}, "anion's_vertical_detachment_energy": {"eV": {"ωB97M-V": 3.02, "PBE0-D3(BJ)": 2.82, "r²SCAN-D4": 2.27, "B2GP-PLYP-D3(BJ)": 2.78, "CCSD(T)": 2.86}, "agreement": "They agree on its sign, and span 0.75 eV (25% of ωB97M-V's).", "of_which_eV": {"spin–orbit": 0.0}}, "the_ion's_relaxation_from_the_neutral's_structure_in_ωB97M-V_eV": -0.83, "the_extra_electron's_orbital_in_the_relaxed_anion_in_ωB97M-V": {"percent_on": {"Ti 3d": 73, "F 2p": 10, "Cl 3p": 6, "beyond the free atoms' filled and partly filled shells": 10}, "rms_radius_Å": 1.1, "without_that_electron_it_is_a": "singlet"}}, "breaking": {"a_threshold_is": "The least energy that an electron has to bring, for two parts at rest in their lowest forms. An ion can appear later than that, since no barrier or rate of breaking is calculated, and attachment happens only at the molecule's resonances, which aren't calculated either. A negative threshold means that the step gives out energy. To break a bond into neutrals or an ion pair, an electron usually has to excite the molecule first, which can take several eV more than the energy given. Only the breaks that are listed were calculated, and another, such as one within a ligand or the loss of H2 or HX, may need less.", "breaks": [{"parts": [{"species": "TiF2Cl", "name": "chlorodifluorotitanium", "spins": {"TiF2Cl": "doublet", "TiF2Cl⁺": "singlet", "TiF2Cl⁻": "triplet"}, "in_ωB97M-V_eV": {"adiabatic ionisation energy": 9.39, "adiabatic electron affinity": 1.45}}, {"species": "F", "name": "fluorine atom", "spins": {"F": "doublet", "F⁺": "triplet", "F⁻": "singlet"}, "in_ωB97M-V_eV": {"adiabatic ionisation energy": 17.43, "adiabatic electron affinity": 3.34}}], "thresholds": [{"bond dissociation energy at 0 K": "TiF3Cl → TiF2Cl + F", "eV": {"ωB97M-V": 5.43, "PBE0-D3(BJ)": 5.47, "r²SCAN-D4": 5.91, "B2GP-PLYP-D3(BJ)": 5.61, "CCSD(T)": 5.66}, "agreement": "They agree on its sign, and span 0.48 eV (9% of ωB97M-V's).", "of_which_eV": {"zero-point": -0.09, "spin–orbit": 0.0}}, {"dissociative ionisation": "e⁻ + TiF3Cl → TiF2Cl⁺ + F + 2 e⁻", "eV": {"ωB97M-V": 14.83, "PBE0-D3(BJ)": 14.72, "r²SCAN-D4": 14.83, "B2GP-PLYP-D3(BJ)": 14.8, "CCSD(T)": 14.91}, "agreement": "They agree on its sign, and span 0.19 eV (1% of ωB97M-V's).", "of_which_eV": {"zero-point": -0.06, "spin–orbit": 0.0}, "dissociation_energy_of_TiF3Cl⁺_into_these_in_ωB97M-V_eV": 2.77}, {"dissociative ionisation": "e⁻ + TiF3Cl → TiF2Cl + F⁺ + 2 e⁻", "eV": {"ωB97M-V": 22.86, "PBE0-D3(BJ)": 22.9, "r²SCAN-D4": 23.43, "B2GP-PLYP-D3(BJ)": 22.98, "CCSD(T)": 22.99}, "agreement": "They agree on its sign, and span 0.57 eV (2% of ωB97M-V's).", "of_which_eV": {"zero-point": -0.09, "spin–orbit": 0.0}, "dissociation_energy_of_TiF3Cl⁺_into_these_in_ωB97M-V_eV": 10.81}, {"dissociative attachment": "e⁻ + TiF3Cl → TiF2Cl⁻ + F", "eV": {"ωB97M-V": 3.98, "PBE0-D3(BJ)": 4.06, "r²SCAN-D4": 4.67, "B2GP-PLYP-D3(BJ)": 4.23, "CCSD(T)": 4.33}, "agreement": "They agree on its sign, and span 0.69 eV (17% of ωB97M-V's).", "of_which_eV": {"zero-point": -0.12, "spin–orbit": 0.0}, "dissociation_energy_of_TiF3Cl⁻_into_these_in_ωB97M-V_eV": 6.2}, {"dissociative attachment": "e⁻ + TiF3Cl → TiF2Cl + F⁻", "eV": {"ωB97M-V": 2.1, "PBE0-D3(BJ)": 2.25, "r²SCAN-D4": 2.62, "B2GP-PLYP-D3(BJ)": 2.25, "CCSD(T)": 2.32}, "agreement": "They agree on its sign, and span 0.52 eV (25% of ωB97M-V's).", "of_which_eV": {"zero-point": -0.09, "spin–orbit": 0.0}, "dissociation_energy_of_TiF3Cl⁻_into_these_in_ωB97M-V_eV": 4.32}, {"ion pair": "e⁻ + TiF3Cl → TiF2Cl⁺ + F⁻ + e⁻", "eV": {"ωB97M-V": 11.49, "PBE0-D3(BJ)": 11.5, "r²SCAN-D4": 11.55, "B2GP-PLYP-D3(BJ)": 11.44, "CCSD(T)": 11.56}, "agreement": "They agree on its sign, and span 0.12 eV (1% of ωB97M-V's).", "of_which_eV": {"zero-point": -0.06, "spin–orbit": 0.0}}]}, {"parts": [{"species": "TiF3", "name": "titanium trifluoride", "spins": {"TiF3": "doublet", "TiF3⁺": "singlet", "TiF3⁻": "singlet"}, "in_ωB97M-V_eV": {"adiabatic ionisation energy": 9.47, "adiabatic electron affinity": 1.07}}, {"species": "Cl", "name": "chlorine atom", "spins": {"Cl": "doublet", "Cl⁺": "triplet", "Cl⁻": "singlet"}, "in_ωB97M-V_eV": {"adiabatic ionisation energy": 12.99, "adiabatic electron affinity": 3.59}}], "thresholds": [{"bond dissociation energy at 0 K": "TiF3Cl → TiF3 + Cl", "eV": {"ωB97M-V": 3.9, "PBE0-D3(BJ)": 4.01, "r²SCAN-D4": 4.38, "B2GP-PLYP-D3(BJ)": 4.06, "CCSD(T)": 4.07}, "agreement": "They agree on its sign, and span 0.48 eV (12% of ωB97M-V's).", "of_which_eV": {"zero-point": -0.07, "spin–orbit": -0.04}}, {"dissociative ionisation": "e⁻ + TiF3Cl → TiF3⁺ + Cl + 2 e⁻", "eV": {"ωB97M-V": 13.37, "PBE0-D3(BJ)": 13.38, "r²SCAN-D4": 13.43, "B2GP-PLYP-D3(BJ)": 13.42, "CCSD(T)": 13.47}, "agreement": "They agree on its sign, and span 0.10 eV (1% of ωB97M-V's).", "of_which_eV": {"zero-point": -0.04, "spin–orbit": -0.04}, "dissociation_energy_of_TiF3Cl⁺_into_these_in_ωB97M-V_eV": 1.31}, {"dissociative ionisation": "e⁻ + TiF3Cl → TiF3 + Cl⁺ + 2 e⁻", "eV": {"ωB97M-V": 16.88, "PBE0-D3(BJ)": 16.99, "r²SCAN-D4": 17.41, "B2GP-PLYP-D3(BJ)": 16.95, "CCSD(T)": 16.97}, "agreement": "They agree on its sign, and span 0.53 eV (3% of ωB97M-V's).", "of_which_eV": {"zero-point": -0.07, "spin–orbit": -0.01}, "dissociation_energy_of_TiF3Cl⁺_into_these_in_ωB97M-V_eV": 4.83}, {"dissociative attachment": "e⁻ + TiF3Cl → TiF3⁻ + Cl", "eV": {"ωB97M-V": 2.83, "PBE0-D3(BJ)": 3.12, "r²SCAN-D4": 3.52, "B2GP-PLYP-D3(BJ)": 3.14, "CCSD(T)": 3.09}, "agreement": "They agree on its sign, and span 0.69 eV (24% of ωB97M-V's).", "of_which_eV": {"zero-point": -0.11, "spin–orbit": -0.04}, "dissociation_energy_of_TiF3Cl⁻_into_these_in_ωB97M-V_eV": 5.05}, {"dissociative attachment": "e⁻ + TiF3Cl → TiF3 + Cl⁻", "eV": {"ωB97M-V": 0.31, "PBE0-D3(BJ)": 0.49, "r²SCAN-D4": 0.81, "B2GP-PLYP-D3(BJ)": 0.55, "CCSD(T)": 0.55}, "agreement": "They agree on its sign, and span 0.50 eV (161% of ωB97M-V's).", "of_which_eV": {"zero-point": -0.07, "spin–orbit": 0.0}, "dissociation_energy_of_TiF3Cl⁻_into_these_in_ωB97M-V_eV": 2.53}, {"ion pair": "e⁻ + TiF3Cl → TiF3⁺ + Cl⁻ + e⁻", "eV": {"ωB97M-V": 9.78, "PBE0-D3(BJ)": 9.86, "r²SCAN-D4": 9.86, "B2GP-PLYP-D3(BJ)": 9.91, "CCSD(T)": 9.95}, "agreement": "They agree on its sign, and span 0.17 eV (2% of ωB97M-V's).", "of_which_eV": {"zero-point": -0.04, "spin–orbit": 0.0}}]}], "notes": ["In ωB97M-V the lowest dissociative ionisation here is e⁻ + TiF3Cl → TiF3⁺ + Cl + 2 e⁻, at 13.37 eV. It's the lowest in the other methods too.", "In ωB97M-V the lowest dissociative attachment here is e⁻ + TiF3Cl → TiF3 + Cl⁻, at 0.31 eV. It's the lowest in the other methods too."]}, "structures": [{"species": "TiF3Cl", "spin": "singlet", "in_ωB97X-D3(BJ)": {"parts": [{"part": "Ti", "count": 1, "Hirshfeld_charge_e": 0.74}, {"part": "F", "count": 3, "distances_Å": {"Ti–F": 1.739}, "Hirshfeld_charge_e": -0.2}, {"part": "Cl", "count": 1, "distances_Å": {"Ti–Cl": 2.175}, "Hirshfeld_charge_e": -0.13}], "angles_degrees": {"Cl–Ti–F": [110], "F–Ti–F": [109]}, "zero_point_energy_eV": 0.237, "harmonic_wavenumbers_cm⁻¹": "159 161 207 210 214 496 758 809 809", "atoms_Å": "Ti 0.000 0.000 0.000; F 1.276 -0.947 -0.709; F 0.534 1.648 0.150; F -0.367 -0.625 1.581; Cl -1.772 -0.089 -1.258"}}, {"species": "TiF3Cl⁺", "spin": "doublet", "⟨S²⟩_in_ωB97M-V": 0.75, "starts_relaxed": {"by the learned potential": 22, "by DFT": 9}, "in_ωB97X-D3(BJ)": {"parts": [{"part": "Ti", "count": 1, "Hirshfeld_charge_e": 0.94, "Hirshfeld_spin": 0.02}, {"part": "F", "count": 3, "distances_Å": {"Ti–F": 1.701}, "Hirshfeld_charge_e": -0.12, "Hirshfeld_spin": 0.0}, {"part": "Cl", "count": 1, "distances_Å": {"Ti–Cl": 2.485}, "Hirshfeld_charge_e": 0.43, "Hirshfeld_spin": 0.96}], "angles_degrees": {"Cl–Ti–F": [99, 106, 107], "F–Ti–F": [114, 115]}, "zero_point_energy_eV": 0.222, "harmonic_wavenumbers_cm⁻¹": "61 77 138 199 211 302 805 891 894", "atoms_Å": "Ti 0.000 0.000 0.000; F 1.136 -0.941 -0.848; F 0.380 1.658 0.031; F -0.486 -0.650 1.498; Cl -2.159 -0.171 -1.219"}}, {"species": "TiF3Cl⁻", "spin": "doublet", "⟨S²⟩_in_ωB97M-V": 0.75, "starts_relaxed": {"by the learned potential": 22, "by DFT": 9}, "in_ωB97X-D3(BJ)": {"parts": [{"part": "Ti", "count": 1, "Hirshfeld_charge_e": 0.42, "Hirshfeld_spin": 0.9}, {"part": "F", "count": 2, "distances_Å": {"Ti–F": 1.843}, "Hirshfeld_charge_e": -0.34, "Hirshfeld_spin": 0.02}, {"part": "F", "count": 1, "distances_Å": {"Ti–F": 1.859}, "Hirshfeld_charge_e": -0.35, "Hirshfeld_spin": 0.03}, {"part": "Cl", "count": 1, "distances_Å": {"Ti–Cl": 2.345}, "Hirshfeld_charge_e": -0.38, "Hirshfeld_spin": 0.03}], "angles_degrees": {"Cl–Ti–F": [105, 116], "F–Ti–F": [104, 105, 123]}, "zero_point_energy_eV": 0.18, "harmonic_wavenumbers_cm⁻¹": "94 106 151 176 178 364 585 609 639", "atoms_Å": "Ti 0.000 0.000 0.000; F 1.240 -1.209 -0.630; F 0.401 1.765 0.342; F -0.526 -0.681 1.648; Cl -1.653 0.075 -1.661"}}], "notes_on_the_results": {"doubts": ["CCSD(T) is unsure, since its triples move it by 0.73 eV for e⁻ + TiF3Cl → TiF2Cl⁻ + F (and over 0.6 eV for the anion's vertical detachment energy and 2 more thresholds).", "The singlet of TiF2Cl⁻ lies too close to its triplet to be sure of its spin.", "In the reference determinant of CCSD(T), TiF3⁻ is a mixture of spins (⟨S²⟩ is 0.57, against 0.00 for a pure singlet), which makes CCSD(T) less sure."]}, "run_times": ["ωB97X-D3(BJ) relaxations of a neutral species, with its vibrations, and its single points in four functionals and with spin–orbit coupling, and its ions at that structure, its Hartree–Fock orbitals and its dipole in small fields, in PySCF, 5 runs (1 to 5 atoms): 14 to 529 s each on 4 vCPUs (AMD EPYC).", "CCSD(T) in a quadruple-zeta basis, in PySCF, 18 runs (4 to 5 atoms): 42 to 1,961 s each on 16 vCPUs (AMD EPYC, Intel Xeon).", "search over the ions' shapes, conformers and spins, with the learned potential OrbMol-v2, 3 runs (4 to 5 atoms): 13 to 20 s each on 4 vCPUs (AMD EPYC, Intel Xeon).", "ωB97X-D3(BJ) relaxations of a cation, with its vibrations, and its single points in four functionals and with spin–orbit coupling, in PySCF, 5 runs (1 to 5 atoms): 10 to 905 s each on 4 vCPUs (AMD EPYC).", "ωB97X-D3(BJ) relaxations of an anion, with its vibrations, and its single points in four functionals and with spin–orbit coupling, in PySCF, 5 runs (1 to 5 atoms): 13 to 1,034 s each on 4 vCPUs (AMD EPYC).", "CCSD(T) in a quadruple-zeta basis, in PySCF, 6 runs (1 atoms): 6 to 10 s each on 4 vCPUs (AMD EPYC)."]}